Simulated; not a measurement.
{"material": "amorphous SiO₂/largely crystalline HfO₂ with an oxide layer of 75% Ce and 25% Dy", "family": "dipole layers between amorphous silica and largely crystalline hafnia", "design": {"dopant": "Ce", "codopant": "Dy", "share": 25}, "added_cations_1e14_per_cm2": {"Ce": 5.44, "Dy": 1.81}, "method": "Learned potentials made this structure. NEP89 quenched the two films, and PET-MAD relaxed them, and then, with every mass set to 25 u, melted the middle of the stack at 5000 K, held it at 3200 K for 4.5 ps, cooled it to 1400 K in 9 ps and then to 100 K, and relaxed it. r²SCAN in our DFT code at 500 eV (PAW, Γ point, dipole correction) then relaxed it for up to 12 steps, towards 0.12 eV/Å. Atoms tagged 0 stayed where the potentials put them, and those tagged 2 moved as one body. The undoped stacks' and crystalline oxides' values were calculated beforehand in our DFT code, with the same PAW files. A threshold shift is the vacuum step of a blank, which is the same stack with a layer of HfO₂, less this stack's. The learned potential is poor for open 4f shells, so it melted Y in place of Dy, and only the DFT relaxation tells the two apart. There Dy is trivalent, with its 4f electrons held in the core, so their levels are left out of the gap.", "check_against_measurements": "This method missed its check: for six elements, differences between mean shifts were 0.32 V off, where 0.25 was allowed and predicting no change gives 0.44. That supports a large change's direction, and not its size. The other quantities are unchecked. No measured shift was compared for Ce. Measured with Dy alone, in other stacks: about −0.25 V from a 1 nm cap, of which an unknown share reached the interface (Van Elshocht et al., Journal of Vacuum Science and Technology B 27, 209, 2009).", "limits": "There is no silicon channel, gate metal or fixed charge, and the layer was put at the interface by hand. The potentials have no explicit long-range electrostatics. PET-MAD's energies favour large dipoles more than r²SCAN's do, so it probably exaggerates differences between layers. The slab's free faces can set its gap. The melt's height is fixed by an assumed volume for each oxide, which the added thickness mostly repeats.", "note": "This is one small glass. Its step scatters from glass to glass by 0.6 to 1.2 V, depending on the layer, so only the mean of many is a prediction. A state's shares are as our DFT code divides it among the atoms, and another division would give other shares.", "caution": "Some of these results are doubtful; see the notes after them.", "zero_of_the_shifts": "The blank only adds HfO₂ to HfO₂, which should shift nothing, yet its vacuum step lies 0.26 ± 0.05 V from that of the stack with no layer, for an unknown cause. So the zero of these shifts is unsure by about that much, and those from the blank were mostly more negative than the measured ones.", "threshold_shift_of_all_cells_V": {"mean": -0.391, "standard_error": 0.057, "cells": 126, "mean_from_the_stack_with_no_layer": -0.13}, "r2SCAN": {"vacuum_step_hafnia_less_silica_eV": -0.215, "slab_gap_eV": 0.841, "highest_filled_state_shares": {"O": 0.95, "Si": 0.0, "Hf": 0.05, "Ce": 0.0, "Dy": 0.0}, "lowest_empty_state_shares": {"O": 0.04, "Si": 0.0, "Hf": 0.0, "Ce": 0.96, "Dy": 0.0}, "threshold_shift_V": -0.669, "largest_force_left_eV_per_angstrom": 0.098, "dopants": {"Ce": {"effective_coordination_number": 4.55, "oxygen_bond_angstrom": 2.196, "share_of_its_oxygens_on_Si": 0.52, "share_of_its_oxygens_on_Hf": 0.44}, "Dy": {"effective_coordination_number": 5.6, "oxygen_bond_angstrom": 2.29, "share_of_its_oxygens_on_Si": 0.15, "share_of_its_oxygens_on_Hf": 0.77}}, "Si_O_Si_bridges": 40, "oxygens_on_one_Si": 16, "O_O_bonds": 0}, "structure_from_the_learned_potentials": {"cell_angstrom": [10.5, 10.5, 29.0], "elements": "O Si O O O O Si O O O Si O O Si O O Si Si Si O O Si O O O Si Si O Si O O O Si O O Si Si O O Si O Si O Si O O O O Si Si O O Si O O Si O O Si O O O O O O O Si O O O Si O O O Hf O O O O O Hf O O Hf O O Hf O O O Hf O O O Hf O O O Hf O Hf O O O O O O O O O O O Hf O O Hf Hf Hf O O Hf O O Hf Hf Hf Hf Hf Hf Hf O O O Hf Hf Hf O O O O O O Hf O Ce O O O Dy O Ce O O Ce O O Ce O O Ce O Dy Ce O O O O", "tags": "01001000101100110111010010110011010010011000100000010010000101110110111111221222111211221221211221211122211212222211212222212122211111112111121211111111111111111111111", "positions_angstrom": [[7.891, 5.193, 6.261], [9.256, 1.799, 10.284], [6.822, 0.282, 7.991], [1.609, 0.13, 7.942], [1.761, 1.045, 10.201], [0.536, 1.276, 5.82], [8.693, 3.921, 6.926], [8.406, 7.182, 7.963], [2.02, 10.413, 15.508], [0.491, 7.145, 7.855], [8.864, 4.65, 10.048], [7.74, 1.872, 9.79], [2.058, 3.404, 5.312], [9.74, 7.282, 8.901], [9.694, 6.097, 10.068], [7.348, 9.134, 9.74], [4.563, 2.6, 8.2], [0.481, 0.452, 15.054], [5.939, 5.615, 10.98], [7.386, 4.966, 10.593], [5.439, 8.671, 7.695], [1.219, 6.408, 16.093], [3.94, 5.146, 5.173], [1.858, 6.798, 5.582], [2.98, 5.215, 9.732], [4.308, 0.776, 5.871], [6.243, 7.777, 13.338], [0.298, 2.049, 14.691], [6.03, 9.64, 8.845], [7.02, 7.79, 5.788], [5.064, 1.08, 12.624], [3.456, 9.596, 12.121], [7.302, 1.797, 8.257], [9.93, 8.729, 9.643], [4.41, 7.724, 5.427], [0.564, 7.515, 6.259], [8.691, 9.368, 10.615], [9.622, 7.086, 5.631], [4.414, 2.258, 5.123], [3.491, 3.952, 10.631], [9.269, 0.355, 11.062], [1.221, 1.483, 8.744], [6.127, 2.892, 8.298], [3.434, 6.524, 5.909], [1.274, 7.971, 12.26], [3.928, 3.719, 7.246], [5.436, 10.142, 5.514], [4.317, 1.161, 7.463], [8.194, 6.815, 6.382], [3.628, 3.622, 5.657], [8.135, 2.38, 6.973], [5.272, 6.434, 9.711], [0.884, 2.815, 6.241], [3.536, 6.479, 7.519], [10.108, 1.581, 8.931], [1.424, 10.497, 6.32], [8.848, 4.271, 8.486], [2.868, 0.084, 5.583], [5.616, 8.594, 6.078], [9.527, 3.337, 10.841], [0.703, 9.109, 6.001], [8.708, 8.423, 11.886], [2.305, 3.547, 11.596], [5.055, 10.121, 10.103], [10.112, 3.799, 6.152], [3.872, 2.706, 9.64], [3.723, 6.512, 9.122], [1.507, 2.741, 7.757], [3.012, 7.884, 9.606], [9.058, 3.169, 17.877], [4.989, 10.199, 11.838], [1.567, 4.864, 15.675], [6.501, 6.213, 16.246], [9.804, 8.763, 19.66], [10.049, 0.757, 22.348], [8.302, 10.141, 22.061], [2.614, 7.291, 15.926], [6.55, 9.819, 23.873], [8.3, 7.417, 21.869], [8.297, 2.168, 21.862], [10.05, 4.782, 18.599], [6.55, 6.271, 20.272], [1.448, 3.816, 18.421], [4.798, 8.671, 23.45], [1.185, 9.04, 17.878], [9.976, 6.194, 20.144], [1.298, 8.673, 23.454], [1.298, 4.894, 22.064], [0.444, 9.992, 13.719], [4.798, 10.142, 22.058], [8.298, 3.418, 23.448], [9.982, 3.496, 20.156], [8.299, 4.892, 22.061], [9.862, 0.121, 16.16], [8.204, 7.402, 19.624], [3.05, 2.126, 23.817], [3.053, 7.377, 23.826], [8.156, 8.478, 17.6], [6.549, 6.006, 22.352], [3.035, 1.435, 20.117], [8.307, 6.849, 16.199], [8.262, 5.885, 18.161], [4.796, 4.894, 22.062], [6.545, 7.378, 23.821], [6.548, 2.126, 23.815], [3.028, 6.381, 20.263], [6.675, 3.441, 19.37], [4.795, 7.418, 21.866], [6.486, 8.742, 19.687], [4.796, 2.168, 21.861], [10.045, 2.125, 23.82], [1.298, 10.143, 22.061], [3.048, 0.757, 22.346], [1.295, 7.42, 21.871], [7.631, 7.597, 14.248], [8.304, 2.221, 19.64], [8.3, 8.67, 23.452], [4.98, 2.158, 19.716], [3.047, 9.819, 23.874], [1.295, 2.17, 21.864], [4.797, 3.418, 23.447], [10.05, 9.817, 23.877], [10.046, 7.375, 23.83], [2.964, 3.736, 16.944], [10.048, 6.008, 22.355], [1.147, 2.255, 19.735], [1.297, 3.421, 23.45], [6.55, 0.755, 22.346], [3.047, 6.009, 22.354], [10.033, 10.23, 18.191], [6.24, 6.54, 12.258], [4.295, 3.691, 18.543], [6.627, 1.02, 20.28], [6.011, 4.691, 17.805], [4.737, 7.497, 19.827], [6.534, 9.922, 18.143], [6.548, 4.567, 23.875], [7.171, 2.368, 14.15], [10.032, 0.931, 20.114], [0.033, 5.173, 12.93], [4.339, 4.971, 16.27], [10.048, 4.566, 23.877], [4.673, 7.101, 16.228], [3.046, 4.567, 23.877], [9.771, 7.019, 13.037], [5.134, 8.977, 16.935], [3.366, 8.888, 19.349], [4.882, 4.44, 11.371], [3.02, 10.477, 17.621], [4.872, 6.466, 18.177], [1.924, 9.374, 10.536], [3.42, 3.433, 14.093], [6.082, 9.138, 12.44], [5.268, 2.443, 14.548], [6.525, 3.333, 16.459], [1.115, 1.074, 18.133], [2.24, 8.798, 14.015], [8.14, 0.684, 18.2], [4.895, 7.695, 14.261], [1.466, 3.665, 13.551], [5.036, 0.776, 18.281], [8.604, 3.003, 15.741], [1.368, 7.748, 19.542], [3.532, 1.988, 16.384], [0.654, 6.343, 17.619], [9.063, 5.122, 15.629], [0.21, 7.287, 15.126]]}, "structure_after_r2SCAN": {"cell_angstrom": [10.5, 10.5, 29.0], "elements": "O Si O O O O Si O O O Si O O Si O O Si Si Si O O Si O O O Si Si O Si O O O Si O O Si Si O O Si O Si O Si O O O O Si Si O O Si O O Si O O Si O O O O O O O Si O O O Si O O O Hf O O O O O Hf O O Hf O O Hf O O O Hf O O O Hf O O O Hf O Hf O O O O O O O O O O O Hf O O Hf Hf Hf O O Hf O O Hf Hf Hf Hf Hf Hf Hf O O O Hf Hf Hf O O O O O O Hf O Ce O O O Dy O Ce O O Ce O O Ce O O Ce O Dy Ce O O O O", "tags": "01001000101100110111010010110011010010011000100000010010000101110110111111221222111211221221211221211122211212222211212222212122211111112111121211111111111111111111111", "positions_angstrom": [[7.891, 5.193, 6.261], [9.247, 1.784, 10.282], [6.822, 0.282, 7.991], [1.609, 0.13, 7.942], [1.762, 1.05, 10.196], [0.536, 1.276, 5.82], [8.693, 3.921, 6.926], [8.406, 7.182, 7.963], [1.983, 10.614, 15.306], [0.491, 7.145, 7.855], [8.895, 4.644, 10.043], [7.736, 1.882, 9.788], [2.058, 3.404, 5.312], [9.74, 7.282, 8.901], [9.732, 6.091, 10.048], [7.327, 9.116, 9.733], [4.563, 2.6, 8.2], [0.434, 0.622, 14.836], [5.973, 5.659, 10.946], [7.443, 5.015, 10.631], [5.439, 8.671, 7.695], [1.204, 6.63, 15.862], [3.94, 5.146, 5.173], [1.858, 6.798, 5.582], [3.016, 5.24, 9.728], [4.308, 0.776, 5.871], [6.182, 7.96, 13.184], [0.191, 2.227, 14.583], [6.03, 9.64, 8.845], [7.02, 7.79, 5.788], [4.988, 1.223, 12.498], [3.401, 9.704, 12.006], [7.302, 1.797, 8.257], [9.904, 8.747, 9.603], [4.41, 7.724, 5.427], [0.564, 7.515, 6.259], [8.666, 9.35, 10.61], [9.622, 7.086, 5.631], [4.414, 2.258, 5.123], [3.532, 3.966, 10.602], [9.24, 0.335, 11.05], [1.221, 1.483, 8.744], [6.127, 2.892, 8.298], [3.434, 6.524, 5.909], [1.222, 8.079, 12.09], [3.928, 3.719, 7.246], [5.436, 10.142, 5.514], [4.317, 1.161, 7.463], [8.194, 6.815, 6.382], [3.628, 3.622, 5.657], [8.135, 2.38, 6.973], [5.321, 6.441, 9.653], [0.884, 2.815, 6.241], [3.536, 6.479, 7.519], [10.106, 1.56, 8.929], [1.424, 10.497, 6.32], [8.848, 4.271, 8.486], [2.868, 0.084, 5.583], [5.616, 8.594, 6.078], [9.536, 3.322, 10.828], [0.703, 9.109, 6.001], [8.692, 8.343, 11.823], [2.305, 3.506, 11.49], [5.026, 10.218, 10.016], [10.112, 3.799, 6.152], [3.889, 2.703, 9.635], [3.757, 6.533, 9.112], [1.507, 2.741, 7.757], [3.073, 7.915, 9.592], [9.008, 3.465, 17.528], [4.919, 10.34, 11.718], [1.524, 5.078, 15.462], [6.454, 6.414, 15.996], [9.744, 8.973, 19.364], [9.99, 0.969, 22.048], [8.243, 10.353, 21.761], [2.594, 7.506, 15.796], [6.491, 10.031, 23.573], [8.241, 7.63, 21.569], [8.238, 2.38, 21.562], [10.009, 4.998, 18.366], [6.507, 6.459, 19.958], [1.404, 4.085, 18.22], [4.74, 8.884, 23.15], [1.163, 9.282, 17.638], [9.902, 6.414, 19.868], [1.239, 8.885, 23.154], [1.239, 5.107, 21.764], [0.528, 10.285, 13.417], [4.739, 10.354, 21.759], [8.239, 3.631, 23.148], [9.901, 3.688, 19.876], [8.24, 5.105, 21.762], [9.831, 0.079, 15.855], [8.139, 7.616, 19.365], [2.991, 2.338, 23.517], [2.994, 7.59, 23.526], [8.062, 8.728, 17.364], [6.49, 6.218, 22.053], [2.976, 1.628, 19.743], [8.19, 7.178, 15.985], [8.218, 6.101, 17.84], [4.737, 5.106, 21.762], [6.486, 7.59, 23.521], [6.489, 2.339, 23.516], [2.983, 6.607, 19.953], [6.645, 3.637, 19.083], [4.736, 7.631, 21.566], [6.442, 8.965, 19.461], [4.737, 2.38, 21.562], [9.986, 2.337, 23.52], [1.239, 10.355, 21.761], [2.989, 0.969, 22.047], [1.236, 7.633, 21.571], [7.524, 7.918, 14.137], [8.262, 2.432, 19.331], [8.241, 8.883, 23.152], [4.936, 2.376, 19.43], [2.988, 10.031, 23.574], [1.236, 2.382, 21.564], [4.738, 3.631, 23.148], [9.991, 10.03, 23.577], [9.987, 7.588, 23.53], [2.938, 4.013, 16.774], [9.989, 6.221, 22.056], [1.08, 2.459, 19.447], [1.238, 3.633, 23.15], [6.491, 0.968, 22.046], [2.988, 6.221, 22.054], [9.975, 10.419, 17.907], [6.234, 6.644, 12.196], [4.275, 3.928, 18.312], [6.578, 1.188, 19.935], [5.993, 4.939, 17.581], [4.694, 7.751, 19.557], [6.484, 10.207, 17.961], [6.489, 4.779, 23.575], [7.222, 2.703, 13.826], [9.978, 1.136, 19.816], [0.186, 5.156, 12.686], [4.29, 5.224, 16.058], [9.989, 4.778, 23.578], [4.643, 7.339, 16.028], [2.988, 4.779, 23.577], [9.67, 6.834, 12.967], [5.125, 9.198, 16.726], [3.331, 9.138, 19.089], [4.932, 4.463, 11.319], [2.944, 10.742, 17.435], [4.868, 6.68, 17.943], [1.847, 9.365, 10.464], [3.579, 3.847, 13.791], [6.052, 9.301, 12.275], [5.317, 2.691, 14.349], [6.508, 3.609, 16.156], [1.01, 1.337, 17.801], [2.172, 8.954, 13.868], [8.115, 0.931, 17.874], [4.796, 7.89, 14.047], [1.608, 3.692, 13.47], [4.992, 1.075, 17.921], [8.596, 3.416, 15.368], [1.324, 7.964, 19.282], [3.394, 2.304, 16.048], [0.503, 6.594, 17.317], [8.97, 5.569, 14.993], [0.325, 7.52, 14.791]]}, "notes_on_the_results": {"known_limit": "Where our DFT code holds a lanthanide's 4f shell in the core, it uses pslibrary's PAW files with an added f projector. That projector was set by agreement with VASP, so a repeat in VASP isn't wholly independent. "}, "run_times": ["melt and quench of 2 cells with the learned potential PET-MAD, 64 runs (167 atoms): 2,269 to 6,037 s each on 4 vCPUs (AMD EPYC, Intel Xeon).", "r²SCAN relaxation in our DFT code, 127 runs (167 atoms): 453 to 4,989 s each on 16 vCPUs (AMD EPYC, Intel Xeon).", "HSE06 single point in our DFT code, 4 runs (167 atoms): 740 to 1,771 s each on 16 vCPUs (Intel Xeon).", "r²SCAN relaxation in our DFT code, with no result as it passed its time limit: 21,604 s on 16 vCPUs (Intel Xeon)."]}